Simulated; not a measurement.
{"formula": "Zr6RhPd", "space_group": "R-3", "property": "Bader charges", "method": {"name": "r²SCAN, with Bader's analysis of the density", "program": "our DFT code", "known_error": "In our tests on over 100 crystals, our DFT code's and VASP's mean charges of an element differed by 0.01 e in the median, and by about 0.3 e at most, in perchlorates, where our DFT code's match a calculation with all the electrons."}, "notes": ["A Bader charge is not an oxidation state: in a salt it's usually smaller, and in an alloy it also counts how the atoms share the space.", "Our own script averages the atoms' charges, and gives any maximum of the density on a bond between two like atoms of a non-metal or metalloid to those atoms.", "Electrons between the atoms, as in an electride, count as an atom's unless the density has a maximum there."], "values": {"mean_charges_e": {"Zr": 0.74, "Rh": -2.32, "Pd": -2.1}, "mean_basin_volumes_Å3": {"Zr": 18.0, "Rh": 27.6, "Pd": 27.0}}, "structure": {"cell": {"a": 7.935, "c": 8.949}, "sites": [["Zr", "18f", 0.0078, 0.2409, 0.2393], ["Rh", "3a", 0, 0, 0], ["Pd", "3b", 0, 0, 0.5]], "relaxed_in": "r²SCAN", "starting_structure": "a calculated one from the Alexandria database"}, "ground_state": {"method": "r²SCAN", "program": "our DFT code", "energy_above_hull_meV_per_atom": 95, "magnetic_order": "none"}, "notes_on_the_results": {"notes": ["The remaining notes are on the crystal's structure and ground state.", "The crystal's relaxation began in space group P-1 with 8 atoms in the primitive cell, and ended within 0.03 Å of the higher symmetry of space group R-3."]}, "run_times": {"this_property": ["Our DFT code, r²SCAN single point with Bader charges (8 atoms, 588 k-points): 27 s on 16 vCPUs (AMD EPYC)."]}}